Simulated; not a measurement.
{"material": "YPdTl", "space_group": "P-62m (189)", "method": "Plane-wave PAW DFT in our DFT code, on a perfect, fully ordered crystal, which may really be disordered, or stable only at another pressure or temperature. The main method, r²SCAN, relaxed it at 0 K within its space group, and searched its primitive cell for a lower electronic or magnetic state. Its Fermi surface is in r²SCAN, PBEsol, LAK (the meta-GGA of Lebeda, Aschebrock and Kümmel), HSE06 and r²SCAN with spin–orbit coupling, all from that structure and any moments, with no further search. Spin–orbit coupling is left out unless it's named. The interpolated bands were cut into sheets at a row of energies, for a thermal mean at 295 K, and Chambers's formula was summed over the electrons' semiclassical orbits on them, without magnetic breakdown. Except in any section on phonons, the scattering isn't calculated. Every state is assumed to have either the same mean free path λ or the same relaxation time, whose size then cancels from the weak-field Hall coefficient. In r²SCAN, PBEsol and r²SCAN with spin–orbit coupling the sheets are the program's coarser ones, since the run with the usual ones failed. The Hall tensors for assumed scattering in r²SCAN, PBEsol and r²SCAN with spin–orbit coupling, at 295 K, and any bands' parts of them, come instead from further runs, in which our own code summed the weak-field limit of Chambers's formula over the sheets' triangles, with no orbits. Those sheets were cut at the usual accuracy.", "definitions": "The Hall tensor R is that of E = (R B) × J, and is negative for electrons. Its mean is a third of its trace. The Hall density is 1/|eR|, from that mean, and counts the carriers only for a single round pocket. ρλ is the resistivity times an equal path, and its mean is that of the mean conductivity. The Hall mobility is the size of the mean R over the mean resistivity, so in an anisotropic metal it mixes directions. It's left out where the anisotropy is extreme, or puts it above the mobility for every choice of axes. The ballistic conductance is per area of the named plane. x lies along a, y in the plane of a and b, and z at right angles to both.", "tests": "Our tests, as shares of a Hall tensor's largest component (or of 0.5e-10 m³/C, if that is more), for assumed scattering: in the main method, finer meshes and sheets moved about 4,000 metals' tensors at 0 K by a median 0.3%, about one in 100 by over 10%, and the worst by 56%. Our own sum over the triangles stands in for the orbits where the usual sheets failed, where ρλ differs over tenfold between directions, or where the tensors at 0 and 295 K lie very far apart. In PBEsol, VASP with BoltzTraP2 repeated 131 cells of up to 8 atoms within a median 2.5% for equal paths and 5% for equal times, though a tenth were over about 20% off, and the worst 73%. The finer settings moved the mean transverse magnetoresistance at 100 T nm by a median 0.3% of itself and up to 20%, where it's over 0.001%. HSE06's k-mesh is twice as coarse as the others', and neither it nor the phonons' meshes were tested.", "lab_check": "Our Hall coefficients missed their lab check, which was fixed beforehand for equal paths. In 15 nonmagnetic compounds at room temperature, two of them silicides and none an aluminide, the main method's differed from the measured ones by a median 59%, with one sign wrong, and 5 of 14 elements' signs were wrong too. For equal times the compounds' differed by 57%, with no sign wrong. With the phonons' own scattering they differed by 39%, with no sign wrong, in the 14 that gave a value. Most of the measurements are of films or were read off figures, and three doubtful ones were left out. Other studies of three of our worst misses, which we looked for only afterwards, differ from those used by up to tenfold and lie nearer to ours, so these figures may overstate our errors up to twofold.", "series": ["Crystals in P-62m with 1+2 Pd, 3 Y and 3 X in the primitive cell: Hall coefficients"], "doubts": ["Some of these results are doubtful; see the notes after them."], "with_the_phonons'_scattering": "Its phonons weren't calculated, so its stability is unchecked too.", "Hall_coefficient_at_295_K_for_assumed_scattering_1e-10_m3_C": {"r²SCAN": {"equal_mean_free_paths": {"field along a": -0.003, "field along c": 5.58, "mean": 1.86}, "equal_relaxation_times": {"field along a": 1.86, "field along c": 15.5, "mean": 6.39}}, "PBEsol": {"equal_mean_free_paths": {"field along a": 0.7, "field along c": 2.34, "mean": 1.25}, "equal_relaxation_times": {"field along a": 2.32, "field along c": 16.4, "mean": 7.02}}, "LAK": {"equal_mean_free_paths": {"field along a": -0.553, "field along c": 11.6, "mean": 3.51}, "equal_relaxation_times": {"field along a": 1.99, "field along c": 16.5, "mean": 6.83}}, "HSE06": {"equal_mean_free_paths": {"field along a": -0.884, "field along c": 10.6, "mean": 2.95}, "equal_relaxation_times": {"field along a": 1.82, "field along c": 15.7, "mean": 6.46}}, "r²SCAN with spin–orbit coupling": {"equal_mean_free_paths": {"field along a": -1.12, "field along c": -3.81, "mean": -2.02}, "equal_relaxation_times": {"field along a": 1.43, "field along c": 12.7, "mean": 5.19}}}, "its_mean_for_equal_paths": {"sign": "The methods disagree on its sign.", "range_across_methods_1e-10_m3_C": 5.53, "as_percent_of_their_mean_size": 240.0, "equal_times_give_the_opposite_sign_in": ["r²SCAN with spin–orbit coupling"]}, "from_that_mean": {"r²SCAN": {"sign": "as of holes", "Hall_density_1e22_per_cm3": 3.36, "Hall_density_per_atom": 0.743, "Hall_mobility_for_each_nm_of_path_cm2_V_s": 1.01}, "PBEsol": {"sign": "as of holes", "Hall_density_1e22_per_cm3": 5.0, "Hall_density_per_atom": 1.11, "Hall_mobility_for_each_nm_of_path_cm2_V_s": 0.726}, "LAK": {"sign": "as of holes", "Hall_density_1e22_per_cm3": 1.78, "Hall_density_per_atom": 0.394, "Hall_mobility_for_each_nm_of_path_cm2_V_s": 1.79}, "HSE06": {"sign": "as of holes", "Hall_density_1e22_per_cm3": 2.11, "Hall_density_per_atom": 0.468, "Hall_mobility_for_each_nm_of_path_cm2_V_s": 1.49}}, "by_band_in_r²SCAN_for_equal_paths": {"about": "The bands near the Fermi level, upwards in energy, but for those with next to no part. Two that a screw axis sticks together on a face of the zone count as one.", "bands": [{"percent_of_the_conductivity": 0.0, "part_of_the_mean_Hall_coefficient_1e-10_m3_C": 0.026}, {"percent_of_the_conductivity": 16.3, "part_of_the_mean_Hall_coefficient_1e-10_m3_C": 5.73}, {"percent_of_the_conductivity": 28.1, "part_of_the_mean_Hall_coefficient_1e-10_m3_C": -3.84}, {"percent_of_the_conductivity": 28.3, "part_of_the_mean_Hall_coefficient_1e-10_m3_C": 1.24}, {"percent_of_the_conductivity": 20.2, "part_of_the_mean_Hall_coefficient_1e-10_m3_C": 0.169}, {"percent_of_the_conductivity": 7.0, "part_of_the_mean_Hall_coefficient_1e-10_m3_C": -1.47}]}, "magnetoresistance": {"about": "The rise of the resistivity in a field, in % and to no finer than 0.001, for equal paths. It depends only on the field times the path. A mean is over fields and currents along x, y and z. These values have no lab check.", "transverse_mean": {"r²SCAN": {"100 T nm": 3.2, "1000 T nm": 66.0}, "PBEsol": {"100 T nm": 3.3, "1000 T nm": 67.0}, "LAK": {"100 T nm": 3.3, "1000 T nm": 62.0}, "HSE06": {"100 T nm": 3.1, "1000 T nm": 61.0}, "r²SCAN with spin–orbit coupling": {"100 T nm": 2.8, "1000 T nm": 65.0}}, "longitudinal_mean": {"r²SCAN": {"100 T nm": 1.2, "1000 T nm": 19.0}, "PBEsol": {"100 T nm": 1.3, "1000 T nm": 20.0}, "LAK": {"100 T nm": 1.2, "1000 T nm": 18.0}, "HSE06": {"100 T nm": 0.97, "1000 T nm": 15.0}, "r²SCAN with spin–orbit coupling": {"100 T nm": 1.0, "1000 T nm": 18.0}}, "in_r²SCAN_at_100_T_nm": {"field along x": {"current along x": 1.7, "current along y": 3.9, "current along z": 1.2}, "field along y": {"current along x": 3.9, "current along y": 1.6, "current along z": 1.2}, "field along z": {"current along x": 4.6, "current along y": 4.6, "current along z": 0.26}}}, "Fermi_surface": {"r²SCAN": {"rho_lambda_1e-16_ohm_m2": {"along a": 31.9, "along c": 9.89, "mean": 18.3}, "mean_speed_1e5_m_s": 4.73, "ballistic_conductance_1e15_S_m2": {"(0001)": 0.567, "(10-10)": 0.264, "(11-20)": 0.263, "(10-11)": 0.542}}, "PBEsol": {"rho_lambda_1e-16_ohm_m2": {"along a": 28.8, "along c": 9.53, "mean": 17.2}, "mean_speed_1e5_m_s": 4.16, "ballistic_conductance_1e15_S_m2": {"(0001)": 0.596, "(10-10)": 0.291, "(11-20)": 0.29, "(10-11)": 0.57}}, "LAK": {"rho_lambda_1e-16_ohm_m2": {"along a": 35.5, "along c": 10.3, "mean": 19.6}, "mean_speed_1e5_m_s": 5.09, "ballistic_conductance_1e15_S_m2": {"(0001)": 0.539, "(10-10)": 0.238, "(11-20)": 0.239, "(10-11)": 0.514}}, "HSE06": {"rho_lambda_1e-16_ohm_m2": {"along a": 35.1, "along c": 10.6, "mean": 19.8}, "mean_speed_1e5_m_s": 5.87, "ballistic_conductance_1e15_S_m2": {"(0001)": 0.525, "(10-10)": 0.239, "(11-20)": 0.24, "(10-11)": 0.503}}, "r²SCAN with spin–orbit coupling": {"rho_lambda_1e-16_ohm_m2": {"along a": 35.2, "along c": 11.4, "mean": 20.8}, "mean_speed_1e5_m_s": 4.2, "ballistic_conductance_1e15_S_m2": {"(0001)": 0.498, "(10-10)": 0.241, "(11-20)": 0.242, "(10-11)": 0.476}}}, "at_0_K": {"Hall_coefficient_1e-10_m3_C": {"r²SCAN": {"equal_mean_free_paths": {"field along a": 0.323, "field along c": 12.1, "mean": 4.26}, "equal_relaxation_times": {"field along a": 1.72, "field along c": 13.9, "mean": 5.77}}}, "largest_change_of_a_component_with_finer_meshes_and_sheets_in_r²SCAN": {"equal_mean_free_paths": {"1e-10_m3_C": 0.049, "percent_of_the_largest_component": 0.4}, "equal_relaxation_times": {"1e-10_m3_C": 0.077, "percent_of_the_largest_component": 0.6}}}, "copper_calculated_likewise": {"Hall_coefficient_at_295_K_1e-10_m3_C": {"with_the_phonons'_scattering": {"r²SCAN": -0.399, "PBEsol": -0.389, "RPBE": -0.477}, "equal_mean_free_paths": {"r²SCAN": -0.357, "PBEsol": -0.358, "LAK": -0.35, "HSE06": -0.375}, "equal_relaxation_times": {"r²SCAN": -0.452, "PBEsol": -0.453, "LAK": -0.444, "HSE06": -0.472}}, "transverse_magnetoresistance_at_100_T_nm_percent": {"r²SCAN": 0.027, "PBEsol": 0.027, "LAK": 0.027, "HSE06": 0.028}}, "structure_in_r²SCAN": {"conventional_cell": {"lengths_A": [7.8205, 7.8205, 3.7617], "angles_deg": [90.0, 90.0, 120.0]}, "primitive_vectors_A": [[7.8205, 0.0, 0.0], [-3.9103, 6.7728, 0.0], [0.0, 0.0, 3.7617]], "fractional_sites": [["Y", 0.4026, 0.0, 0.0], ["Y", 0.0, 0.4026, 0.0], ["Y", 0.5974, 0.5974, 0.0], ["Pd", 0.0, 0.0, 0.0], ["Pd", 0.3333, 0.6667, 0.5], ["Pd", 0.6667, 0.3333, 0.5], ["Tl", 0.7321, 0.0, 0.5], ["Tl", 0.0, 0.7321, 0.5], ["Tl", 0.2679, 0.2679, 0.5]]}, "notes_on_the_results": {"doubts": ["In HSE06 the program warned of a possible lower state, with a gap or unpaired spins, though true metals can get that warning too. None was searched for.", "In r²SCAN its bands' parts of the mean Hall coefficient for equal paths nearly cancel, so unequal scattering could change even its sign.", "In r²SCAN its ρλ differs 3.2-fold between directions, so a polycrystal's Hall coefficient can lie far from this mean.", "In PBEsol the Hall tensor's terms change sharply with energy, which our row of energies may not resolve, so at 295 K it may be 10% off or more."]}, "run_times": ["r²SCAN relaxation of the crystal, with a search for lower electronic states, in our DFT code (9 atoms): 233 s on 32 vCPUs (Intel Xeon).", "r²SCAN Fermi sheets at 295 K, with their orbits in a magnetic field, in our DFT code, in which at least one calculation stopped for want of memory: 85 s on 16 vCPUs (AMD EPYC).", "r²SCAN Fermi sheets at 295 K, with their orbits in a magnetic field, in our DFT code (9 atoms): 57 s on 16 vCPUs (Intel Xeon).", "r²SCAN Fermi sheets at 0 K, with their orbits in a magnetic field, in our DFT code, 2 runs (9 atoms): 28 to 46 s each on 16 vCPUs (AMD EPYC).", "PBEsol Fermi sheets at 295 K, with their orbits in a magnetic field, in our DFT code, in which at least one calculation stopped for want of memory: 101 s on 16 vCPUs (AMD EPYC).", "PBEsol Fermi sheets at 295 K, with their orbits in a magnetic field, in our DFT code (9 atoms): 49 s on 16 vCPUs (AMD EPYC).", "LAK Fermi sheets at 295 K, with their orbits in a magnetic field, in our DFT code (9 atoms): 359 s on 16 vCPUs (AMD EPYC).", "HSE06 Fermi sheets at 295 K, with their orbits in a magnetic field, in our DFT code (9 atoms): 276 s on 16 vCPUs (AMD EPYC).", "r²SCAN with spin–orbit coupling Fermi sheets at 295 K, with their orbits in a magnetic field, in our DFT code, in which at least one calculation stopped for want of memory: 319 s on 16 vCPUs (AMD EPYC).", "r²SCAN with spin–orbit coupling Fermi sheets at 295 K, with their orbits in a magnetic field, in our DFT code (9 atoms): 171 s on 16 vCPUs (Intel Xeon).", "r²SCAN Fermi sheets at 295 K, for the sum over their triangles, in our DFT code (9 atoms): 198 s on 16 vCPUs (AMD EPYC).", "PBEsol Fermi sheets at 295 K, for the sum over their triangles, in our DFT code (9 atoms): 447 s on 16 vCPUs (Intel Xeon).", "r²SCAN with spin–orbit coupling Fermi sheets at 295 K, for the sum over their triangles, in our DFT code (9 atoms): 1,454 s on 16 vCPUs (Intel Xeon)."]}